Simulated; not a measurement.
{"formula": "HfZrAu4", "space_group": "P4/mmm", "property": "surface energy and work function", "of": {"face": "(1 0 0)", "termination": "half a plane of ZrAu2, with HfAu2 at 1.78 Å beneath it as cut"}, "method": {"name": "r²SCAN on a slab", "program": "dft", "known_error": "In our r²SCAN tests on four faces of Fe and Ni, work functions were 0.25 to 1.0 eV too low, and Fe's mean surface energy matched measurement; other magnets' are untested."}, "notes": ["The slab was started in the crystal's magnetic order, and no other was tried at the face.", "The surface stress is rough: in our test on one face of a metal, it went from 0.8 to 1.9 N/m with the mesh and the thickness.", "The cut leaves half of one plane on each side, and a face that ends in a whole plane can have very different values.", "The slab is bare and stoichiometric. A learned potential (PET-OMat) chose its cut and starting positions, from which r²SCAN relaxed it. A reconstruction may have been missed, and no other thickness was tried.", "The values leave out spin–orbit coupling."], "caution": "The crystal's structure or ground state is in some doubt; see the notes after the results.", "structure": {"cell": {"a": 3.563, "c": 8.772}, "sites": [["Hf", "1a", 0, 0, 0], ["Zr", "1d", 0.5, 0.5, 0.5], ["Au", "2g", 0, 0, 0.3297], ["Au", "2h", 0.5, 0.5, 0.1653]], "relaxed_in": "r²SCAN", "starting_structure": "a calculated one from the Alexandria database", "slab": {"atoms": 36, "thickness_A": 10.7, "surface_cell": {"a": 7.13, "b": 8.77, "gamma": 90.0}}}, "values": {"surface_energy_J_per_m2": 1.69, "work_function_eV": 4.17, "tensile_surface_stress_averaged_over_directions_N_per_m": 1.7, "outer_atoms_move_out_from_slab_middle_A": {"Zr": -0.44, "Au": -0.28}}, "ground_state": {"method": "r²SCAN", "program": "dft", "energy_above_hull_meV_per_atom": 0, "magnetic_order": "ferromagnetic", "kind_of_order_is_decided_in_this_method": false}, "notes_on_the_results": {"notes": ["The cut breaks 12.8 Au–Au (2.90 Å), 12.8 Hf–Au (2.91 Å), 12.8 Zr–Au (2.93 Å), 6.4 Zr–Zr (3.56 Å) and 3.2 Hf–Hf (3.56 Å) bonds per nm², for the two new faces together.", "Another cut of this face gives 1.88 J/m², as the mean of its two sides.", "Another cut of this face gives 1.71 J/m².", "The remaining notes are on the crystal's structure and ground state.", "The magnetic order is undecided, since the lowest states are too close to rank with confidence. DFT often gives a metal weak moments that the real one lacks, so this one's may not be real."]}, "run_times": {"this_property": ["The learned potential PET-OMat, first guess at the structure, which DFT may not use (6 atoms): 10 s on 4 vCPUs (AMD EPYC).", "The learned potential PET-OMat, screening and relaxations of candidate slabs, 3 runs (at most 96 atoms): from 24 s (1 face) to 2.7 min (14 faces) on 16 vCPUs (AMD EPYC), summing to 4.0 min.", "r²SCAN relaxation in a fixed cell, 6 runs (spin-polarised, cell with vacuum): from 44 s (12 atoms, 121 k-points, 4 steps) to 7.5 min (36 atoms, 30 k-points, 10 steps) on 16 vCPUs, summing to 18 min.", "r²SCAN single point, 9 runs (spin-polarised): from 36 s (6 atoms, 2,048 k-points) to 4.7 min (36 atoms, 56 k-points, cell with vacuum) on 16 vCPUs, summing to 20 min.", "r²SCAN single point (6 atoms, 2,002 k-points): 1.7 min on 4 vCPUs (Intel Xeon).", "Together these used 12 vCPU-hours.", "These runs were for 5 cuts of its faces together."]}}